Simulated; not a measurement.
{"property": "XPS core-level shifts at a defect", "host": "hafnon, HfSiO₄", "formula": "HfSiO4", "space_group": "I4_1/amd", "defect": "B on a site of Si next to F on a site of O", "symbol": "B_Si–F_O(0)", "charge": 0, "series": ["Core-level shifts of F in hafnon, HfSiO₄", "Core-level shifts of B in hafnon, HfSiO₄", "Core-level shifts of the host's atoms around a guest on a site of Si next to F on a site of O in hafnon, HfSiO₄"], "method": "Every value is calculated by DFT, and not measured, in the plane-wave PAW program VASP 6.6.1. The cell has 180 sites, on a lattice from r²SCAN in our DFT code, with one mean-value k-point, a cutoff of 410 eV and the PAW files B_GW, F, Hf_sv_GW, O and Si_GW. The start is the lowest state of this charge in an earlier search of many sites, shapes and spins, in r²SCAN and HSE06. Its relaxation is in the meta-GGA r²SCAN, as a closed shell. That state's bonds, charges and core levels are used to choose at most three atoms, within 5.5 Å of the defect. On that structure, r²SCAN, the screened hybrid HSE06 and the GGA PBEsol give each one's binding energy as the difference of two total energies (ΔSCF), without and with a whole core hole. Its electron leaves the cell, the valence electrons relax, and the atoms and the other core electrons are held. The hole has no spin, and there is no spin–orbit coupling. Such an energy holds a constant of the PAW file, so only its shift is given, from a reference in the same supercell. Our own code aligns each cell with the perfect one by its far atoms' core levels, and takes out the potential of a charged defect's images, as Kumagai and Oba's point charges (Phys. Rev. B 89, 195205) in the crystal's calculated static permittivity. Bader charges are from critic2, with the smooth valence density summed in the whole density's basins, so they can differ from all-electron ones. The warm-ups start from neutral atoms' density, which in a charged cell draws a harmless warning from VASP's mixer (BRMIX).", "definitions": "A positive shift is to a higher binding energy. It's that between two peaks of one sample, with one Fermi level, in the limit of few defects. A defect that moves the Fermi level also moves all the peaks together, which isn't counted. A charged defect's own potential is counted, with no screening by free carriers or by a nearby defect of the other sign. The initial-state part is from the Kohn–Sham core level in the ground state, and the screening part is the rest, which is negative where the electrons screen the hole better than at the reference. The final state is the one that an SCF with a closed shell reached, and there are no satellites, widths or intensities. Few atoms lie beside a dilute defect, so a shift doesn't show that its peak could be seen. A small v is a vacancy.", "lab_check": "This method missed its lab check, whose mark was a mean miss of 25%. On 36 shifts of a host's atom with one or two known bonds changed, r²SCAN's mean miss was 0.63 eV, or 56% of the measured shifts' mean size (59% in HSE06 and 52% in PBEsol). Of the 34 that were measured at 0.3 eV or more, it gave 33 the right sign and 1 almost no shift, but it gave the smaller shift of Si–H in silicon the wrong sign. All are lines of O, C, Si, Ge or As, so no metal's line was checked, and none was measured at a lone defect in a bulk crystal. They are of the same bond at a surface, at an interface or in a film, where its strain, screening and charge differ. Our shift was too large in 13 of the 14 where our defect was charged (mostly O–H), and too small in 15 of the 22 where it was neutral. On 6 shifts between two forms of a guest, mostly in heavily doped or implanted samples, r²SCAN's mean miss was 2.55 eV (89%), with every sign right. Most of that miss is from two shifts in SiO₂ between forms of opposite charge, which it made about 2.5 times too large.", "known_error": "In our tests in r²SCAN, a cell about twice as large moved 35 shifts at 16 charged defects by a mean 0.02 eV (1.5% of their mean size) and at most 0.08, and 12 shifts at 6 neutral ones by a mean 0.04 eV (6%) and at most 0.15, at a deep defect in silicon. A cutoff of 600 eV with harder PAW files for the light elements moved 20 shifts by a mean 0.01 eV (0.7%). Like atoms' core levels in the perfect cells differ by up to 0.04 eV, and mostly by under 0.01, so a shift of under 0.1 eV means little. Searching 61 defects again, with three times the random moves, found a lower state at 7 of their 183 stable charges (4%).", "notes": ["In our test on one pair of gas molecules, the frozen core of this PAW file for B made the B 1s shift 7% larger than all-electron ΔSCF's in PySCF.", "In our tests on a few gas molecules, this PAW file for Hf, with its frozen core, made Hf 4f shifts from the HfO₂ molecule's line about 0.3 eV (19%) larger than all-electron ΔSCF's in PySCF."], "lines": [{"line": "F 1s", "atom": "F1", "which": "the defect's own F", "neighbours_in_r²SCAN": "2 Hf at 2.08 to 2.21 Å, 1 B at 2.25 Å and 2 O at 2.39 to 2.45 Å", "Bader_charge_in_r²SCAN_e": -0.76, "against": "the line of F_O(+1) in the same crystal", "shift_eV": {"r²SCAN": -3.04, "HSE06": -3.06, "PBEsol": -2.89}, "agreement_between_methods": "The three methods agree on the sign. They span 0.17 eV, or 6% of their mean size.", "parts_in_r²SCAN_eV": {"initial_state": -2.65, "screening": -0.39}, "alignment_and_images_included_in_r²SCAN_eV": -0.34, "reference_sites_in_r²SCAN": [{"neighbours": "1 Si at 1.68 Å and 2 Hf at 2.28 to 2.52 Å", "Bader_charge_e": -0.86}]}, {"line": "B 1s", "atom": "B2", "which": "the defect's own B", "neighbours_in_r²SCAN": "3 O at 1.39 to 1.40 Å", "Bader_charge_in_r²SCAN_e": 2.37, "against": "the line of B_Si(-1) in the same crystal", "shift_eV": {"r²SCAN": 0.46, "HSE06": 0.49, "PBEsol": 0.36}, "agreement_between_methods": "The three methods agree on the sign. They span 0.13 eV, or 30% of their mean size.", "parts_in_r²SCAN_eV": {"initial_state": 0.28, "screening": 0.18}, "alignment_and_images_included_in_r²SCAN_eV": 0.26, "reference_sites_in_r²SCAN": [{"neighbours": "4 O at 1.51 Å", "Bader_charge_e": 2.38}]}, {"line": "Hf 4f", "atom": "Hf7", "which": "the Hf whose bonds the defect changes most, or one of several such, which is on or near a site of its own, 2.2 Å from the nearest part of the defect", "neighbours_in_r²SCAN": "7 O at 2.09 to 2.30 Å and 1 F at 2.21 Å", "Bader_charge_in_r²SCAN_e": 2.77, "against": "the line of Hf in the perfect crystal", "shift_eV": {"r²SCAN": 0.21, "HSE06": 0.23, "PBEsol": 0.2}, "agreement_between_methods": "The three methods agree on the sign. They span 0.03 eV, or 14% of their mean size.", "parts_in_r²SCAN_eV": {"initial_state": 0.18, "screening": 0.03}, "alignment_and_images_included_in_r²SCAN_eV": -0.06, "reference_sites_in_r²SCAN": [{"neighbours": "8 O at 2.12 to 2.26 Å", "Bader_charge_e": 2.74}]}], "structure_in_r²SCAN": {"shape": "One F lies on a 3-fold site of O, with 2 Hf at 2.08 to 2.21 Å, 1 B at 2.25 Å and 2 O at 2.39 to 2.45 Å. One B lies 0.52 Å from a 4-fold site of Si, with 3 O at 1.39 to 1.40 Å. Those two atoms are 2.25 Å apart.", "largest_force_eV_per_Å": 0.03, "triplet_above_the_closed_shell_at_this_structure_and_k_point_eV": 6.03, "nearest_and_most_shifted_atoms": {"columns": "atom, x, y and z (Å from the defect's middle), Bader charge (e), and initial-state shift (eV; B 1s, F 1s, Hf 4f and O 1s) from its own site in the perfect crystal, or for one of the defect's own atoms from its reference", "rows": ["F1 0.000 0.876 0.706 -0.76 -2.65", "B2 0.000 -0.876 -0.705 +2.37 +0.28", "O3 -0.001 -1.569 0.504 -1.48 -0.10", "O4 1.135 -0.582 -1.464 -1.47 -0.12", "O5 -1.135 -0.581 -1.465 -1.47 -0.11", "Hf6 0.002 2.923 1.073 +2.74 +0.06", "Hf7 -0.002 -0.421 2.497 +2.77 +0.18", "O8 0.004 1.649 2.966 -1.48 -0.02", "Hf9 0.000 -0.450 -3.391 +2.73 -0.10", "O10 1.211 2.864 -0.831 -1.48 +0.00", "O11 -1.210 2.864 -0.833 -1.48 -0.01", "O12 2.059 -0.423 2.119 -1.48 +0.01", "O13 -2.061 -0.423 2.117 -1.48 +0.01", "O14 -0.002 -2.546 -3.038 -1.48 -0.05", "O15 -2.072 2.865 1.473 -1.48 +0.01", "O16 2.076 2.867 1.478 -1.48 +0.01", "Hf17 -3.244 -0.445 -1.909 +2.74 +0.09", "O18 -0.003 -2.486 2.909 -1.48 +0.16", "O19 -0.005 4.961 0.644 -1.48 +0.10"]}, "references": {"B_Si(-1)": "One B lies on a 4-fold site of Si, with 4 O at 1.51 Å.", "F_O(+1)": "One F lies on a 3-fold site of O, with 1 Si at 1.68 Å and 2 Hf at 2.28 to 2.52 Å."}, "primitive_cell_Å": ["3.2906 3.2906 2.9854", "-3.2906 -3.2906 2.9854", "3.2906 -3.2906 -2.9854"], "supercell_matrix": [[3, 1, 1], [-1, 0, 2], [-2, -3, -2]], "nearest_image_Å": 13.7}, "run_times": ["r²SCAN relaxation in VASP, with core levels and a triplet's single point, 3 runs (180 atoms): 1,153 to 2,757 s each on 16 vCPUs (AMD EPYC, Intel Xeon).", "r²SCAN relaxation of the perfect cell in VASP, with core levels (180 atoms): 632 s on 16 vCPUs (AMD EPYC).", "r²SCAN single point in VASP, and its Bader charges in critic2, 4 runs (180 atoms): 324 to 880 s each on 16 vCPUs (AMD EPYC, Intel Xeon).", "r²SCAN single points without a core hole and with each, in VASP, from a semilocal warm-up, 5 runs (180 atoms): 571 to 1,511 s each on 16 vCPUs (AMD EPYC, Intel Xeon).", "HSE06 single point without a core hole, in VASP, from a semilocal warm-up, 4 runs (180 atoms): 2,111 to 2,858 s each on 16 vCPUs (AMD EPYC).", "HSE06 single point with a core hole, in VASP, from a semilocal warm-up, 7 runs (180 atoms): 2,041 to 3,830 s each on 16 vCPUs (AMD EPYC).", "PBEsol single points without a core hole and with each, in VASP, from a semilocal warm-up, 5 runs (180 atoms): 298 to 1,039 s each on 16 vCPUs (AMD EPYC).", "PBEsol single point without a core hole, in VASP, from a semilocal warm-up (180 atoms): 259 s on 16 vCPUs (AMD EPYC)."]}